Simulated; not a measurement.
{"formula": "Ca3In2P4", "space_group": "C2/c", "property": "refractive index and optical absorption", "method": {"name": "r²SCAN by independent particles, moved to HSE06's gap, without excitons, local fields, phonons or spin–orbit coupling", "program": "dft", "known_error": "In our tests on 54 crystals with direct gaps over 1.2 eV, it missed the refractive index measured below the gap by 3% on average, while Abbe numbers were about a quarter too high, and absorption near the edge was often only half the measured."}, "notes": ["The onsets share the error of HSE06's gap. In our tests on 150 semiconductors to which it gave 1 to 4 eV, HSE06 missed the measured gap by 0.3 eV on average, and was up to about 1 eV too narrow in ionic ones.", "The remaining notes are on the crystal's structure and ground state.", "The gap in r²SCAN is typically 20 to 30% too narrow, by our tests."], "caution": "Some of these results are doubtful; see the notes after them.", "values": {"refractive_index_at_long_wavelengths": 2.88, "electronic_permittivity": 8.3, "refractive_index_at_589_nm": 3.34, "refractive_index_at_589_nm_by_polarisation": {"at 39° from a": 3.29, "along b": 3.35, "at 38° from c": 3.38}, "birefringence_at_long_wavelengths": 0.09, "birefringence_at_589_nm": 0.097, "abbe_number": null, "onset_of_direct_absorption_at_1_per_μm_eV": 2.23, "onset_above_band_gap_eV": 0.32, "onset_of_direct_absorption_at_10_per_μm_eV": 2.72, "direct_absorption_at_589_nm_per_μm": 0.61, "efficiency_of_an_ideal_solar_cell_0.5_μm_thick_by_direct_absorption_percent": 16.4}, "structure": {"cell": {"a": 12.874, "b": 10.026, "c": 7.003, "beta": 90.99}, "sites": [["Ca", "4e", 0, 0.0962, 0.25], ["Ca", "8f", 0.1222, 0.3769, 0.0237], ["In", "8f", 0.1952, 0.1245, 0.5985], ["P", "8f", 0.1073, 0.3346, 0.4515], ["P", "8f", 0.1455, 0.0976, 0.9455]], "relaxed_in": "r²SCAN", "starting_structure": "a guess, made by putting other elements into another crystal's structure, and relaxing or resizing it with learned potentials"}, "ground_state": {"method": "r²SCAN", "program": "dft", "energy_above_hull_meV_per_atom": 44, "magnetic_order": "none"}, "notes_on_the_results": {"notes": ["Every transition is moved up by 0.32 eV, which makes the least direct gap 1.99 eV, as in HSE06. The band gap in HSE06 is 1.91 eV, and without phonons nothing is absorbed between the two.", "The transition across r²SCAN's least direct gap, at Γ, is forbidden or nearly so: its Kane energy 2|p|²/m is under 0.01 eV. The first transition at that point whose mean Kane energy is 1 eV or more lies 0.06 eV higher.", "Some polarisation reaches 1 per μm at 2.06 eV, and at 2.36 eV all of them do, a spread of 0.30 eV. The first polarisation lies at 41° from c and the last along b, 90° apart.", "Up to 9 eV, the mean ε₂, smoothed by 0.1 eV, has a peak of 14 at 4.1 eV.", "Light of 589 nm lies above the direct gap, so the index there is the real part of a complex one, which we haven't tested and which can change fast with the wavelength. The mean index rises by 0.5334 from 656 to 486 nm, for an Abbe number of 4.4, which doesn't count, since the crystal absorbs at or near those wavelengths.", "Sunlight (AM1.5G) offers 16.7 mA/cm² above the band gap of 1.91 eV, of which a film 500 nm thick on a mirror, with no reflection at its front, absorbs 11.1 by direct transitions. With only the radiative loss of a perfect absorber with that gap, a film's efficiency would be 16.4%.", "The remaining notes are on the crystal's structure and ground state.", "The crystal lies 44 meV per atom above another structure of this formula, one built by analogy with a form of Ca₃In₂As₄, in space group Pnnm."]}, "run_times": {"this_property": ["HSE06 single point with band energies (18 atoms, 36 k-points, bands at 5 k-points): 26 s on 32 vCPUs (AMD EPYC).", "r²SCAN single point with independent-particle optics (18 atoms, 36 k-points, 189 bands, k·p interpolation between the k-points): 2.1 min on 4 vCPUs (AMD EPYC).", "r²SCAN single point with independent-particle optics (18 atoms, 36 k-points, 1 k-point for the optics, 62 empty bands): 33 s on 4 vCPUs (AMD EPYC).", "Together these used 24 vCPU-minutes."]}}